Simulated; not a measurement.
{"formula": "BaLaCu2O5", "space_group": "P4/mmm", "property": "orbital make-up of the electronic states", "method": {"name": "r²SCAN, with Löwdin's projections of the states", "program": "our DFT code", "known_error": "In our tests on 61 crystals, our DFT code and VASP agreed within 0.05 eV on a centre and 1 point on a share nine times in ten, but another choice of orbitals often changes a share by 10 to 60% of itself, and typically moves a centre by 0.1 eV, or by 0.3 for an early metal's d and 0.7 for a metal's p."}, "notes": ["Our DFT code projects the states on free atoms' orbitals, made orthogonal by Löwdin's method, and our own script averages over energy, so counts and shares are approximate.", "A shell's centre is the mean energy of the middle 80% of its filled states, over all its element's atoms, and its marks are the means around their 10% and 90% points. Its count includes its share of the bonds, so a formally empty shell has one too.", "What a shell has below the lowest energy that is counted, as in the 2s bands of N, O and F, is left out, so its count can be short.", "Energies are from the Fermi level, and states are counted down to −12 eV, or −17 for Ba 5p. A shell may have gaps between its marks, so its centre is a mean and needn't be a level. Weight in a distant band can pull a mark far out, and the centre too.", "Densities of states are of both spins, and are converged to about 5%, except beside narrow peaks and in dips. Those at the Fermi level are averaged over about 0.1 eV, so beside a steep edge they take in its tail.", "The rest of the states lies in shells that aren't named, such as most elements' outer s, or in no orbital, as between the atoms. Most metals' empty p shells aren't projected on, so their neighbours' counts and shares take in part of that weight.", "The empty d shell of Ba is projected on for the shares, and not for the counts.", "The d shells of Ba and La are wide enough to take in part of the neighbours' states, so their weight in the filled states and at the Fermi level can be too high.", "The f shell of La is empty in the free atom, so its count is mixed in from other states, and its weight in the filled states and at the Fermi level depends much on the projection.", "These states are calculated without spin–orbit coupling, which would split Ba 5p.", "The remaining notes are on the crystal's structure and ground state.", "Without a U, r²SCAN can turn an insulating oxide or halide with moments into a metal.", "r²SCAN can give a metal moments that are too large, or that the real one lacks, and can choose the wrong order."], "structure": {"cell": {"a": 3.928, "c": 7.685}, "sites": [["Ba", "1a", 0, 0, 0], ["La", "1b", 0, 0, 0.5], ["Cu", "2h", 0.5, 0.5, 0.2573], ["O", "1c", 0.5, 0.5, 0], ["O", "4i", 0, 0.5, 0.2966]], "relaxed_in": "r²SCAN", "starting_structure": "a calculated one from the Alexandria database"}, "values": {"filled_shells": {"Ba 5p": {"electrons_per_atom": 5.9, "centre_eV": -10.99, "lower_mark_eV": -11.3, "upper_mark_eV": -9.8}, "La 5d": {"electrons_per_atom": 1.2, "centre_eV": -3.27, "lower_mark_eV": -5.5, "upper_mark_eV": -1.5}, "La 4f": {"electrons_per_atom": 0.3, "centre_eV": -2.02, "lower_mark_eV": -4.6, "upper_mark_eV": -0.9}, "Cu 3d": {"electrons_per_atom": 9.1, "centre_eV": -3.16, "lower_mark_eV": -5.0, "upper_mark_eV": -1.1}, "O 2p": {"electrons_per_atom": 5.0, "centre_eV": -2.65, "lower_mark_eV": -5.3, "upper_mark_eV": -0.9}}, "states_at_the_fermi_level_per_eV_per_atom": 0.065, "mean_states_per_eV_per_atom_in_ranges_from_the_fermi_level": {"−1.5 to 0 eV": 0.83, "−0.3 to 0 eV": 0.11, "0 to 0.3 eV": 0.077, "0 to 1.5 eV": 0.2}, "shares_at_the_fermi_level_percent": {"O 2p": 52, "Cu 3d": 39, "La 4f": 1, "Ba 5d": 1, "La 5d": 1, "the rest": 7}, "states_at_the_fermi_level_per_eV_per_atom_of_its_element": {"Ba 5d": 0.004, "La 5d": 0.003, "La 4f": 0.004, "Cu 3d": 0.11, "O 2p": 0.061}}, "ground_state": {"method": "r²SCAN", "program": "our DFT code", "energy_above_hull_meV_per_atom": 20, "magnetic_order": "antiferromagnetic"}, "notes_on_the_results": {"notes": ["Within 1.5 eV of the Fermi level the density of states, per eV and atom and averaged over about 0.1 eV, is highest (1.94) at −1.00 eV. It stays above half of that from −1.93 to −0.88 eV, which reaches beyond those 1.5 eV. Within 1.5 eV of the Fermi level it is lowest (0.050) at +0.05 eV."]}, "run_times": {"this_property": ["Our DFT code, r²SCAN single point with density of states, 2 runs (18 atoms, 7×7×7 k-mesh, 13×13×13 k-mesh for the density of states, spin-polarised): 84 to 87 s each on 16 vCPUs (AMD EPYC).", "Of these, the runs added for the analysis of the shells (methods run: r²SCAN) used 22 vCPU-minutes.", "Of these, the runs added for the analysis of the Fermi level (methods run: r²SCAN) used 23 vCPU-minutes.", "A calculation may also rest on runs that weren't added for it."]}}